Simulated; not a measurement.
{"formula": "NaV(SO4)2", "space_group": "C2/m", "property": "lattice thermal conductivity", "of": {"temperature_K": 600}, "method": {"name": "the phonons' Boltzmann equation with three-phonon, four-phonon and isotope scattering but none by spins, and wave-like tunnelling between branches, on forces from r²SCAN+U", "program": "The DFT code, phono3py 4.13 and FourPhonon 1.3, with our own scripts for the force constants", "known_error": "In our tests near 300 K, some in PBEsol, crystals that were too anharmonic for this method or had imaginary modes came out at 0.3 to 4 times the measured value."}, "notes": ["An element's sites are numbered in the order in which the structure lists them.", "Wavevectors q are in the reciprocal axes of the conventional cell.", "The remaining notes are on the crystal's structure and ground state.", "In our tests on oxides, the gap in r²SCAN with a U missed measured ones by 0.5 eV on average, and was about as often too wide as too narrow.", "r²SCAN+U can choose the wrong magnetic order, or give one to a crystal that really has none."], "caution": "Some of these results are doubtful; see the notes after them.", "structure": {"cell": {"a": 8.081, "b": 5.177, "c": 7.074, "beta": 90.33}, "sites": [["Na", "2a", 0, 0, 0], ["V", "2c", 0, 0, 0.5], ["S", "4i", 0.3588, 0, 0.7214], ["O", "4i", 0.2427, 0, 0.5603], ["O", "4i", 0.2816, 0, 0.9041], ["O", "8j", 0.0313, 0.2667, 0.2965]], "relaxed_in": "r²SCAN+U (U = 1 eV on V)", "starting_structure": "a measured one from the Crystallography Open Database"}, "values": {"conductivity_W_per_m_K": null}, "ground_state": {"method": "r²SCAN+U", "program": "dft", "energy_above_hull_meV_per_atom": 0, "magnetic_order": "antiferromagnetic", "kind_of_order_is_decided_in_this_method": false}, "notes_on_the_results": {"notes": ["The conductivity isn't settled, since the calculation gives its phonons a mean width of 13.3% of their frequencies, which is too wide for the method, whose limit is 8%. That width may be the method's error, since the crystal has stiff bonds, with phonons up to 1312 cm⁻¹, and where such bonds swing, as in a molecular ion, this method can overstate four-phonon scattering. Without four-phonon scattering, whose calculated rates are unsure once they are so high, the mean width would be 6.2%. The fitted force constants give no imaginary phonon.", "The solution itself came to 1.30 W/(m K), as a mean over directions. That and the figures below may be far off, and count as no values. In our tests, crystals that were too anharmonic mostly came out at 0.4 to 0.9 times their measured conductivities, but CuI at 4 times. The force constants were fitted to the forces in 58 randomly displaced supercells, with Born charges found by perturbation theory with PBEsol+U, on the crystal as relaxed in that, with a U of 2.4 eV on V.", "By direction, the solution came to 1.29 W/(m K) along a, 1.80 along b and 0.81 along c, and its principal values are 0.77, 1.33 and 1.80. The lowest lies 15° from c.", "The forces are those of the antiferromagnetic state that was calculated, at 0 K. Its spins or orbitals then have less symmetry than the crystal, so the fit averages the force constants over their domains, and misses the harmonic forces by 0.9%. Heat that the spins carry is left out, and so is their scattering of phonons. That scattering would lower the lattice's part, above all where the spins are disordered. In our test at 300 K, MnF₂, MnO and MnTe, and NiO and Fe₂O₃ with a U, came out at 0.7 to 1.4 times their measured conductivities, but Cr₂O₃ at 3.4 times.", "The heat capacity is 2.88 MJ/(m³ K). In displacements as large as classical thermal motion's, the cubic forces are 19% of the harmonic ones. The strongest bonds set that figure, which says little of a loosely held atom. Over all the modes, most of which carry little heat, the phonons' widths are on average 13.3% of their frequencies, and would be 6.2% without four-phonon scattering. Four-phonon collisions make 37% of the scattering of those that carry the heat.", "Half of the heat is carried by phonons below 110 cm⁻¹, and nine tenths below 596, in a spectrum that reaches 1312 and whose widest gap runs from 702 to 890. Half is carried by free paths of over 0.82 nm, in modes that hold 4.1% of the heat capacity. Half is carried by phonons that are faster than 2.8 km/s, and half by those that live longer than 0.29 ps. These medians follow whichever modes still carry the heat, so more scattering can raise them. Those figures are of the mean over directions. In the worst one, half of the heat is carried by modes that hold 1.6% of the heat capacity, and the carriers' velocities have a median component that way of 1.5 km/s, and their lifetimes a median of 0.31 ps. In the best, those are 2.3%, 2.5 km/s and 0.32 ps.", "By frequency, in steps of 200 cm⁻¹ from zero, the shares of the heat are 65, 20, 6, 1, 2 and 5%, with 1% above 1200. By branch, counted from the lowest at each wavevector, the first 6 carry 14, 16, 16, 6, 3 and 2%, and the other 30 together 43%.", "These are the 8 modes with the largest shares of the heat on this mesh of 630 wavevectors, each with its number of equivalent wavevectors, its frequency, speed and lifetime, and their joint share: branch 3 at q = (0, 1/9, 0), ×2, 54 cm⁻¹, 7.1 km/s, 2.2 ps, 2.8%; branch 3 at q = (1/5, 0, 0), ×2, 45 cm⁻¹, 5.5 km/s, 2.4 ps, 2.2%; branch 1 at q = (0, 1/9, 0), ×2, 21 cm⁻¹, 3.0 km/s, 8.6 ps, 2.0%; branch 3 at q = (1/5, 1/9, 0), ×4, 69 cm⁻¹, 6.2 km/s, 1.0 ps, 1.9%; branch 2 at q = (1/5, 0, 0), ×2, 28 cm⁻¹, 3.2 km/s, 5.2 ps, 1.6%; branch 2 at q = (0, 1/9, 0), ×2, 30 cm⁻¹, 4.1 km/s, 3.7 ps, 1.6%; branch 3 at q = (0, 1/9, 1/7), ×4, 61 cm⁻¹, 6.5 km/s, 0.84 ps, 1.5%; branch 3 at q = (1/5, 0, 1/7), ×2, 42 cm⁻¹, 4.3 km/s, 2.7 ps, 1.2%. The modes nearest Γ also stand for the longer waves that the mesh misses, so their shares, and those of the lowest frequencies, depend on the mesh. The four-phonon rates are sampled at random, so the lifetime and share of a mode that is scattered mostly that way can be far off.", "It would be 46% higher without four-phonon scattering, the same with one isotope of each element, and 1% lower by relaxation times, which treat every collision as resisting the flow. Tunnelling between modes gives 51% of it, or 0.66 W/(m K), which is left out of the shares of the heat above. Our own correction for the longest sound waves, which phono3py's mesh samples poorly, gives 5% of the conductivity. In grains of 100 nm, whose walls scatter every phonon, it is 1.27 W/(m K), or 98% as much. That includes 0.67 W/(m K) of tunnelling, which was calculated again with the walls' scattering added to the modes' widths. Of the heat in those grains, tunnelling aside, half is carried below 118 cm⁻¹ and nine tenths below 603, and the lowest three branches carry 44%. With tunnelling, the conductivity within such a grain is 1.26 W/(m K) along a, 1.76 along b and 0.80 along c. Tunnelling isn't calculated again for the mean values without four-phonon scattering and with one isotope of each element, but is held at 0.66 W/(m K).", "By the fitted force constants, the lowest optical mode at Γ is 83 cm⁻¹, moving the atoms mostly along b, with 71% of its kinetic energy on Na and 26% on O (13% on O2 and 10% on O3); and the lowest mode of the waves that double the cell, at q = (1, 0, 1/2), is 34 cm⁻¹, with 56% of its kinetic energy on O (47% on O3) and 40% on Na. Under 40 cm⁻¹ the fit can be off by tens of cm⁻¹, and can hide a weak instability. A mode can be low because its atoms are heavy, so these shares needn't show which atom is held most loosely.", "At 600 K its phonons are strongly damped. Heat then also shifts their frequencies, which is left out, and can change the value by a third or more. The widths and the four-phonon share may be too high, and the conductivity too low, since the crystal has stiff bonds, with phonons up to 1312 cm⁻¹, and where such bonds swing, as in a molecular ion, this method can overstate four-phonon scattering.", "A separate calculation of its harmonic spectrum, by frozen waves, found no imaginary mode at its own wavevectors.", "The remaining notes are on the crystal's structure and ground state.", "The magnetic order is undecided, since the lowest states are too close to rank with confidence.", "The gap depends on the order: in r²SCAN+U and on the same k-points, another state, with a net moment of 2.0 μB per formula unit, has a gap that is 0.36 eV narrower."]}, "run_times": {"this_property": ["Drawing of randomly displaced supercells: 2 s on 4 vCPUs (AMD EPYC).", "r²SCAN+U single point, 62 runs (spin-polarised): from 31 s (96 atoms, 4 k-points) to 7.9 min (120 atoms, 2×2×2 k-mesh) on 16 vCPUs, summing to 2.1 h.", "PBEsol+U single point, 3 runs (24 atoms, spin-polarised): from 9 s (45 k-points) to 24 s (160 k-points) on 16 vCPUs (AMD EPYC), summing to 42 s.", "PBEsol+U single point, 2 runs (24 atoms, 24 k-points, spin-polarised, light settings): 16 s each on 4 vCPUs (AMD EPYC).", "PBEsol+U search for the lowest filling of the orbitals, 2 runs (24 atoms, 12 k-points, spin-polarised, light settings): 8 s to 2.5 min each on 4 vCPUs (AMD EPYC).", "PBEsol+U relaxation (24 atoms, 45 k-points, spin-polarised, 7 steps): 17 s on 16 vCPUs (AMD EPYC).", "PBEsol+U single point with band energies, 3 runs (24 atoms, 160 k-points, spin-polarised): from 24 s (bands at 30 k-points) to 34 s (bands at 146 k-points) on 16 vCPUs (AMD EPYC), summing to 83 s.", "PBEsol+U DFPT permittivity and Born charges with their ground state (24 atoms, 54 k-points, further k-points of its own for the field's response, spin-polarised): 2.3 min on 16 vCPUs (AMD EPYC).", "phono3py and FourPhonon, phonon Boltzmann transport with three-phonon scattering and randomly sampled four-phonon processes, after a fit of force constants to given forces (12 atoms, 630 three-phonon q-points): 5.3 min on 16 vCPUs (AMD EPYC).", "Together these used 36 vCPU-hours."]}}